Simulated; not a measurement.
{"formula": "CaAg3F12", "space_group": "R-3c", "property": "electric field gradients and quadrupole couplings", "method": {"name": "r²SCAN", "program": "dft", "known_error": "In our tests on 74 crystals, none a known magnet or with a U, 83 quadrupole couplings lay typically 10% from the measured ones, but small ones can be far off, and in four salts with nearly degenerate d orbitals Fe's Mössbauer splittings were mostly 1.6 to 3 times too large."}, "notes": ["The gradients are for atoms at rest. Vzz is the tensor's principal value of largest size. A coupling is the size of eQVzz/h, for the isotope's tabulated quadrupole moment Q (Stone, IAEA, INDC(NDS)-0833, 2021). A site's number counts its element's sites in the structure's order.", "The gradients are those of the magnetic state, whose order, uneven filling of the orbitals or slight distortion can give a site a gradient or an asymmetry that the structure's symmetry forbids. Where it makes a site's atoms differ, the largest is given. An NQR line leaves out the hyperfine field of that order, which would split it.", "The remaining notes are on the crystal's structure and ground state.", "Without a U, r²SCAN can turn an insulating oxide or halide with moments into a metal.", "r²SCAN can give a metal moments that are too large, or that the real one lacks, and can choose the wrong order."], "caution": "Some of these results are doubtful; see the notes after them.", "values": {"sites": {"Ag": {"Vzz_1e21_V_per_m2": -15.0, "asymmetry": 0.22}, "Ca": {"Vzz_1e21_V_per_m2": 1.31, "asymmetry": 0.0, "Vzz_axis": "along c", "isotope": "43Ca", "quadrupole_coupling_size_MHz": 1.3, "highest_NQR_line_MHz": 0.278}, "F1": {"Vzz_1e21_V_per_m2": 22.3, "asymmetry": 0.42}, "F2": {"Vzz_1e21_V_per_m2": 19.2, "asymmetry": 0.11}}}, "structure": {"cell": {"a": 11.001, "c": 15.202}, "sites": [["Ag", "18e", 0.3463, 0, 0.25], ["Ca", "6b", 0, 0, 0], ["F", "36f", 0.0343, 0.5111, 0.9145], ["F", "36f", 0.0686, 0.1932, 0.5805]], "relaxed_in": "r²SCAN", "starting_structure": "a calculated one from the Alexandria database"}, "ground_state": {"method": "r²SCAN", "program": "dft", "energy_above_hull_meV_per_atom": 96, "magnetic_order": "ferromagnetic", "kind_of_order_is_decided_in_this_method": false}, "notes_on_the_results": {"notes": ["At Ag, F1 and F2, a coarser mesh of k-points may change the gradient by up to a quarter, or by 0.04 × 10²¹ V/m² where it is small.", "The remaining notes are on the crystal's structure and ground state.", "The ground state's Fermi level lies less than 0.1 eV below a gap of about 2.1 eV, with 2 holes between them for every 32 atoms."]}, "run_times": {"this_property": ["r²SCAN single point with electric field gradients, 2 runs (32 atoms, spin-polarised): 41 s (108 k-points) and 66 s (200 k-points) on 16 vCPUs (Intel Xeon)."]}}